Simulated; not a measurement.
{"formula": "ZnInSbF6", "space_group": "P3", "property": "band gap", "method": {"name": "HSE06, without phonons or spin–orbit coupling, but for the values that name the coupling", "program": "dft", "known_error": "In our tests on 31 oxides and halides of Zn, Cd, Ga, In, Ge, Sn or Sb, HSE06's gap was nearly always narrower than the measured one, by 0.55 eV on average."}, "notes": ["HSE06's band edges were sought on its k-mesh, at points where the ground state's bands lie at or near their edges, and where its own levels pointed to a narrower gap. So a place that symmetry doesn't fix is usually taken from those bands, and is only rough.", "The change that spin–orbit coupling makes to the gap is from HSE06 made self-consistent with it.", "Coordinates of k are in the reciprocal axes of the conventional cell."], "structure": {"cell": {"a": 5.741, "c": 5.088}, "sites": [["Zn", "1a", 0, 0, 0], ["In", "1b", "1/3", "2/3", 0.5223], ["Sb", "1c", "2/3", "1/3", 0.0542], ["F", "3d", 0.0691, 0.3302, 0.19], ["F", "3d", 0.3623, 0.2348, 0.794]], "relaxed_in": "r²SCAN+rVV10", "starting_structure": "a calculated one from the Alexandria database"}, "values": {"band_gap_eV": 3.57, "gap_type": "indirect", "valence_top_at": "near k = (0.67, −0.33, 0.29)", "conduction_bottom_at": "K", "least_direct_gap_eV": 3.74, "least_direct_gap_at": "near k = (0.67, −0.33, 0.04)", "band_gap_with_spin_orbit_eV": 3.46, "least_direct_gap_with_spin_orbit_eV": 3.62}, "ground_state": {"method": "r²SCAN+rVV10", "program": "dft", "energy_above_hull_meV_per_atom": 199, "band_gap_eV": 2.89, "band_gap_with_spin_orbit_eV": 2.78, "magnetic_order": "none"}, "run_times": {"this_property": ["HSE06 single point with band energies, 2 runs (9 atoms): 10 s (36 k-points, bands at 3 k-points) and 27 s (80 k-points, bands at 5 k-points) on 16 vCPUs (AMD EPYC).", "HSE06+SOC single point with band energies (9 atoms, 36 k-points, bands at 3 k-points): 1.8 min on 16 vCPUs (AMD EPYC).", "Together these used 38 vCPU-minutes."]}}